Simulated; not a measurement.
{"formula": "CuAuGa2Se4", "space_group": "I-4", "property": "dielectric response", "method": {"name": "r²SCAN perturbation theory, at 0 K", "program": "dft", "known_error": "In our tests against measurements, in r²SCAN, electronic permittivities were typically 5% off (81 crystals)."}, "notes": ["The remaining notes are on the crystal's structure and ground state.", "The ground state's two gaps alone don't show whether spin–orbit coupling has inverted the bands.", "r²SCAN puts Cu's and Ag's filled d levels too high, so such a compound's gap is typically 0.6 to 1.1 eV too narrow, and can close."], "caution": "Some of these results are doubtful; see the notes after them.", "values": {"static_permittivity": null, "electronic_permittivity": null, "ionic_permittivity": null, "refractive_index": null, "principal_refractive_indices": null, "birefringence": null, "reflectance_below_the_gap": null, "electronic_polarisability_Å3_per_formula_unit": null, "static_permittivity_tensor": null, "electronic_permittivity_tensor": null, "born_charges_e": null, "infrared_active_frequencies_cm-1": null, "permittivity_that_each_adds": null, "other_optical_frequencies_cm-1": null, "highest_polar_longitudinal_frequency_cm-1": null}, "structure": {"cell": {"a": 5.749, "c": 11.203}, "sites": [["Cu", "2a", 0, 0, 0], ["Au", "2c", 0, 0.5, 0.25], ["Ga", "2b", 0, 0, 0.5], ["Ga", "2d", 0, 0.5, 0.75], ["Se", "8g", 0.2363, 0.2606, 0.8811]], "relaxed_in": "r²SCAN", "starting_structure": "a calculated one from the Open Quantum Materials Database"}, "ground_state": {"method": "r²SCAN", "program": "dft", "energy_above_hull_meV_per_atom": 50, "magnetic_order": "none"}, "notes_on_the_results": {"notes": ["The numbers that follow are only as calculated, and are too unsure to count as results. In r²SCAN the least direct gap is only 0.16 eV, under our limit of 0.3 eV, below which the response to a field may not be converged.", "Electronic permittivity ε∞, with the ions held: 11.61 in the plane of a and b and 12.26 along c, with a mean of 11.83. Well below the gap and above the vibrations, the mean gives a refractive index of 3.439, and the birefringence is 0.095, with the higher index for a field along c. The least direct gap is only 0.16 eV in r²SCAN, whose gaps are usually too narrow, so the electronic permittivity and the figures that grow with it may be too large. In our tests r²SCAN's ε∞ was 7% above measurement in GaAs, but 29% in Cu₂O, whose band edge has d states.", "Born charges in e, as means over directions: Cu +1.08, Au +1.62, Ga1 +2.75, Ga2 +2.76, Se −2.05 (principal values −3.03, −1.79 and −1.33).", "Static permittivity, with the ions free and the cell held: 18.8 in the plane of a and b and 16.5 along c, with a mean of 18.1. Of the 6.24 that the ions add to the mean permittivity, 2.89 comes from the vibration at 18 cm⁻¹ (kinetic energy 54% Au, 24% Se and 13% Cu) and 0.85 from that at 232 cm⁻¹ (56% Ga and 44% Se). The polar vibrations' mean frequency, weighted by what each adds and taken over inverse squares, is 26 cm⁻¹.", "Optical vibrations at Γ, without the longitudinal shift, in cm⁻¹: 18* (×2), 34*, 80*, 86* (×2), 129* (×2), 152*, 171*, 175* (×2), 175, 180, 198, 226*, 232* (×2), 235* (×2), 249*. Those marked * are infrared-active. The lowest optical vibration's kinetic energy is 54% Au, 24% Se and 13% Cu, and the highest one's 50% Ga and 50% Se. With the field that a long polar wave brings, the highest frequency in any direction is 261 cm⁻¹.", "The lowest frequency is too near zero to tell whether the crystal would distort, since for such a vibration a real one under 20 cm⁻¹ can't be told from an imaginary one.", "Spin–orbit coupling may invert the bands, and these values, which leave it out, could then be far off."]}, "run_times": {"this_property": ["r²SCAN DFPT Γ-point phonons, permittivity and Born charges with their ground state (8 atoms, 200 k-points, 10×10×10 k-mesh for the density and further k-points of its own for the field's response): 2.2 min on 16 vCPUs (AMD EPYC).", "r²SCAN DFPT Γ-point phonons with their ground state (8 atoms, 864 k-points): 3.6 min on 16 vCPUs (Intel Xeon).", "Together these used 92 vCPU-minutes."]}}